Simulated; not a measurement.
{"formula": "SnP4O11", "space_group": "Cmce", "property": "electric field gradients and quadrupole couplings", "method": {"name": "r²SCAN", "program": "dft", "known_error": "In our tests on 74 crystals, 83 quadrupole couplings of various elements lay typically 10% from the measured ones, and within 25% four times in five, though small ones can be far off."}, "notes": ["The gradients are for atoms at rest. Vzz is the tensor's principal value of largest size. A coupling is the size of eQVzz/h, for the isotope's tabulated quadrupole moment Q (Stone, IAEA, INDC(NDS)-0833, 2021). A site's number counts its element's sites in the structure's order.", "Spin–orbit coupling is left out, which can move the gradients at and beside Sn. In our tests it moved some heavy elements' by next to nothing, and Bi's in Bi₂Se₃ by over half.", "The remaining notes are on the crystal's structure and ground state.", "The gap in r²SCAN is typically 20 to 30% too narrow, by our tests."], "structure": {"cell": {"a": 13.176, "b": 12.466, "c": 12.106}, "sites": [["Sn", "8f", 0, 0.2175, 0.0155], ["P", "8d", 0.2041, 0, 0], ["P", "8f", 0, 0.0601, 0.2708], ["P", "16g", 0.1642, 0.0837, 0.6718], ["O", "8e", 0.25, 0.3689, 0.25], ["O", "8f", 0, 0.0887, 0.3881], ["O", "8f", 0, 0.139, 0.1794], ["O", "16g", 0.095, 0.0215, 0.7555], ["O", "16g", 0.1159, 0.1703, 0.6101], ["O", "16g", 0.1524, 0.1046, 0.9951], ["O", "16g", 0.2157, 0.0074, 0.3967]], "relaxed_in": "r²SCAN", "starting_structure": "a calculated one from the Materials Project"}, "values": {"sites": {"Sn": {"Vzz_1e21_V_per_m2": -10.9, "asymmetry": 0.07}, "P1": {"Vzz_1e21_V_per_m2": -10.1, "asymmetry": 0.43}, "P2": {"Vzz_1e21_V_per_m2": -10.1, "asymmetry": 0.36}, "P3": {"Vzz_1e21_V_per_m2": -5.93, "asymmetry": 0.41}, "O1": {"Vzz_1e21_V_per_m2": 14.3, "asymmetry": 0.29, "Vzz_axis": "at 22° to its shortest bond (to P)", "isotope": "17O", "quadrupole_coupling_size_MHz": 8.86, "highest_NQR_line_MHz": 2.61}, "O2": {"Vzz_1e21_V_per_m2": 7.39, "asymmetry": 0.03, "Vzz_axis": "towards a neighbouring P", "isotope": "17O", "quadrupole_coupling_size_MHz": 4.57, "highest_NQR_line_MHz": 1.37}, "O3": {"Vzz_1e21_V_per_m2": 10.7, "asymmetry": 0.03, "Vzz_axis": "towards a neighbouring P", "isotope": "17O", "quadrupole_coupling_size_MHz": 6.62, "highest_NQR_line_MHz": 1.98}, "O4": {"Vzz_1e21_V_per_m2": 13.4, "asymmetry": 0.42, "Vzz_axis": "at 24° to its shortest bond (to P)", "isotope": "17O", "quadrupole_coupling_size_MHz": 8.27, "highest_NQR_line_MHz": 2.4}, "O5": {"Vzz_1e21_V_per_m2": 9.32, "asymmetry": 0.05, "Vzz_axis": "towards a neighbouring P", "isotope": "17O", "quadrupole_coupling_size_MHz": 5.77, "highest_NQR_line_MHz": 1.73}, "O6": {"Vzz_1e21_V_per_m2": 8.6, "asymmetry": 0.07, "Vzz_axis": "towards a neighbouring P", "isotope": "17O", "quadrupole_coupling_size_MHz": 5.32, "highest_NQR_line_MHz": 1.6}, "O7": {"Vzz_1e21_V_per_m2": 13.4, "asymmetry": 0.37, "Vzz_axis": "at 23° to its shortest bond (to P)", "isotope": "17O", "quadrupole_coupling_size_MHz": 8.28, "highest_NQR_line_MHz": 2.42}}}, "ground_state": {"method": "r²SCAN", "program": "dft", "energy_above_hull_meV_per_atom": 25, "magnetic_order": "none"}, "notes_on_the_results": {"notes": ["By Löwdin's projections, O1's p orbital along the axis of Vzz holds 1.47 electrons, and the two across it 1.81 each on average; O4's p orbital along the axis of Vzz holds 1.47 electrons, and the two across it 1.80 each on average; O7's p orbital along the axis of Vzz holds 1.47 electrons, and the two across it 1.80 each on average. These counts move charge from anions to cations, so they compare only between sites with like neighbours, and to about 0.03 electron. In our tests such counts followed large changes of a gradient, but not always those of about 10%.", "The remaining notes are on the crystal's structure and ground state.", "The crystal's relaxation began in space group P2_1/c with 64 atoms in the primitive cell, and ended within 0.03 Å of the higher symmetry of space group Cmce."]}, "run_times": {"this_property": ["r²SCAN single point with electric field gradients (64 atoms, 36 k-points): 34 s on 16 vCPUs (AMD EPYC).", "r²SCAN single point (64 atoms, 36 k-points): 58 s on 16 vCPUs (AMD EPYC).", "Together these used 25 vCPU-minutes."]}}